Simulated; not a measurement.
{"material": "monolayer HfS₂ on Nb₂CS₂", "family": "contacts to monolayer semiconductors", "design": {"channel": "HfS2", "contact": "Nb2CS2", "face": null}, "system": "monolayer HfS₂ on Nb₂CS₂", "channel": "HfS₂", "contact": "Nb₂CS₂", "contact_structure": "sulfur-ended MXene", "contact_face": "(0001)", "method": "One unstrained sheet on a slab of the contact, relaxed in r²SCAN+rVV10 by our DFT code, with 0.1 eV of Gaussian smearing, from a structure that the learned potential PET-MAD had chosen and relaxed. The free sheet's HSE06 band edges, with spin–orbit shifts from r²SCAN in VASP, are placed by the electrostatic potential at the sheet's innermost atoms. The values are the cells' weighted mean.", "check_against_measurements": {"summary": "Against published spectra of 18 monolayers on clean conductors (such as those of Bruix et al.), hole barriers were 0.20 eV off (root mean square, and 0.64 at worst), and the change from one channel to another 0.13 eV off, while three monolayer transistors' electron barriers (Xing et al. and Liu et al.) were 0.16 to 0.63 eV under the calculated ones. The change from one contact to another is much less sure: in those spectra it was 0.23 eV off, no better than predicting no change (0.20), and in devices, mostly of thicker flakes that were calculated as one sheet, it was 0.34 eV off against 0.42, a gain that rests on one laboratory's series, with only 5 of 14 large calculated changes measured at half their size or more. One more measured contact gave no result, as its relaxation didn't settle. A later comparison, with one spectrum each of MoSSe, WSSe, PtTe₂, phosphorene, arsenene and PbI₂ (such as that of Sakano et al.), was worse: their hole barriers were 0.38 eV off (0.73 for phosphorene), and a change of channel 0.41 eV, against 0.73 for predicting none. Beyond those, only the dichalcogenides of Mo and W, PtSe₂, InSe and GaSe were compared. The other properties, the metallic compounds and most of the other contacts weren't.", "properties": {"electron barrier": {"bar": "missed, with an error of 0.23 eV in a change of contact in spectra, against 0.20 for predicting no change, though it met the bar in devices and, over all the spectra, for a change of channel", "least_change_taken_as_resolved": "0.45 eV"}, "hole barrier": {"bar": "missed, with an error of 0.23 eV in a change of contact in spectra, against 0.20 for predicting no change, though it met the bar in devices and, over all the spectra, for a change of channel", "least_change_taken_as_resolved": "0.45 eV"}}, "failed": {"a barrier's change between two contacts, against spectra": "an error in a change of 0.23 eV, against a bar of 0.40 and 0.20 for predicting no change, though it beat that against devices"}}, "limits": "This is an ideal, clean and static contact to an undoped sheet, unlike a metal that is evaporated straight onto one. The free sheet's edges are moved rigidly, which leaves out the contact's screening of the gap and the mixing of their states. Barriers read from transistors can be far lower. Only pure Fe, Co and Ni have spin, and no charge density wave is looked for, though a contact's free top layer can relax into one. The sheet can shift one thin slab's work function by up to about 0.3 eV.", "definitions": "The electron barrier is the sheet's conduction edge less the Fermi level, and the hole barrier the Fermi level less its valence edge. The spacing is between the two facing planes of atoms. The work of separation parts the two without letting either relax.", "free_sheet": {"structure": "1T", "lattice_A": [3.633, 3.633], "ionisation_energy_eV": 6.946, "electron_affinity_eV": 4.893}, "values": {"electron_barrier_eV": 0.786, "hole_barrier_eV": 1.267, "work_function_of_slab_underside_eV": 5.701, "vacuum_level_change_on_adding_sheet_eV": -0.023, "rigid_work_of_separation_J_per_m2": 0.273, "spacing_between_outer_planes_A": 3.284}, "cells": [{"contact_thickness": "2 layers", "contact_strains": [-0.0228, -0.0228], "area_A2": 80.02, "weight": 1, "values": {"electron_barrier_eV": 0.786, "hole_barrier_eV": 1.267, "work_function_of_slab_underside_eV": 5.701, "vacuum_level_change_on_adding_sheet_eV": -0.023, "rigid_work_of_separation_J_per_m2": 0.273, "spacing_between_outer_planes_A": 3.284}, "largest_force_eV_per_A": 0.004, "structure_from_learned_potential": {"cell_A": [[-1.817, 9.439, 0.0], [-7.266, -6.293, 0.0], [0.0, 0.0, 35.01]], "symbols": ["Hf", "S", "S", "Hf", "S", "S", "Hf", "S", "S", "Hf", "S", "S", "Hf", "S", "S", "Hf", "S", "S", "Hf", "S", "S", "S", "S", "S", "S", "S", "S", "S", "S", "S", "Nb", "Nb", "Nb", "Nb", "Nb", "Nb", "Nb", "Nb", "Nb", "C", "C", "C", "C", "C", "C", "C", "C", "C", "Nb", "Nb", "Nb", "Nb", "Nb", "Nb", "Nb", "Nb", "Nb", "S", "S", "S", "S", "S", "S", "S", "S", "S", "S", "S", "S", "S", "S", "S", "S", "S", "S", "Nb", "Nb", "Nb", "Nb", "Nb", "Nb", "Nb", "Nb", "Nb", "C", "C", "C", "C", "C", "C", "C", "C", "C", "Nb", "Nb", "Nb", "Nb", "Nb", "Nb", "Nb", "Nb", "Nb", "S", "S", "S", "S", "S", "S", "S", "S", "S"], "positions_A": [[-9.095, 0.321, 26.579], [-9.093, 2.427, 28.003], [-7.285, 1.366, 25.131], [-10.913, 3.469, 26.572], [-10.914, 5.567, 28.01], [-9.098, 4.526, 25.132], [-7.28, 3.468, 26.562], [-7.276, 5.563, 28.004], [-5.455, 4.516, 25.132], [-9.098, 6.612, 26.58], [-9.094, 8.716, 28.009], [-7.279, 7.654, 25.142], [-3.648, 3.468, 26.578], [-3.647, 5.569, 28.01], [-1.828, 4.518, 25.141], [-5.462, 6.613, 26.574], [-5.464, 8.716, 28.003], [-3.639, 7.668, 25.144], [-7.282, 9.759, 26.569], [-7.286, 11.861, 28.002], [-5.469, 10.814, 25.142], [-1.215, 6.298, 21.76], [-3.636, 4.198, 21.76], [-0.607, 3.151, 21.76], [-6.052, 2.105, 21.761], [-3.024, 1.05, 21.751], [-0.003, -0.003, 21.76], [-5.452, -1.037, 21.752], [-2.431, -2.097, 21.751], [-4.852, -4.188, 21.761], [-2.425, 7.691, 20.104], [-4.85, 5.591, 20.104], [-1.819, 4.546, 20.106], [-7.269, 3.497, 20.108], [-4.239, 2.449, 20.104], [-1.209, 1.399, 20.104], [-6.665, 0.355, 20.104], [-3.636, -0.698, 20.098], [-6.059, -2.794, 20.105], [-3.031, 5.946, 18.893], [-5.453, 3.848, 18.892], [-2.423, 2.8, 18.893], [-7.875, 1.752, 18.893], [-4.847, 0.704, 18.891], [-1.818, -0.347, 18.891], [-7.269, -1.394, 18.893], [-4.242, -2.445, 18.892], [-6.662, -4.542, 18.892], [-1.212, 6.295, 17.683], [-3.634, 4.197, 17.683], [-0.606, 3.149, 17.683], [-6.057, 2.101, 17.683], [-3.028, 1.052, 17.682], [0.0, 0.002, 17.683], [-5.452, -1.046, 17.683], [-2.423, -2.097, 17.682], [-4.846, -4.194, 17.683], [-2.422, 7.691, 16.029], [-4.844, 5.594, 16.029], [-1.817, 4.545, 16.029], [-7.266, 3.496, 16.029], [-4.239, 2.447, 16.029], [-1.211, 1.398, 16.029], [-6.661, 0.35, 16.029], [-3.633, -0.699, 16.029], [-6.055, -2.797, 16.029], [-1.211, 6.293, 12.732], [-3.633, 4.195, 12.732], [-0.606, 3.146, 12.732], [-6.055, 2.098, 12.732], [-3.028, 1.049, 12.732], [0.0, 0.0, 12.732], [-5.45, -1.049, 12.732], [-2.422, -2.098, 12.732], [-4.844, -4.195, 12.732], [-2.422, 7.691, 11.077], [-4.844, 5.594, 11.077], [-1.817, 4.545, 11.077], [-7.266, 3.496, 11.077], [-4.239, 2.447, 11.077], [-1.211, 1.398, 11.077], [-6.661, 0.35, 11.077], [-3.633, -0.699, 11.077], [-6.055, -2.797, 11.077], [-3.028, 5.943, 9.865], [-5.45, 3.846, 9.865], [-2.422, 2.797, 9.865], [-7.872, 1.748, 9.865], [-4.844, 0.699, 9.865], [-1.817, -0.35, 9.865], [-7.266, -1.398, 9.865], [-4.239, -2.447, 9.865], [-6.661, -4.545, 9.865], [-1.211, 6.293, 8.655], [-3.633, 4.195, 8.655], [-0.606, 3.146, 8.655], [-6.055, 2.098, 8.655], [-3.028, 1.049, 8.655], [0.0, 0.0, 8.655], [-5.45, -1.049, 8.655], [-2.422, -2.098, 8.655], [-4.844, -4.195, 8.655], [-2.422, 7.691, 7.0], [-4.844, 5.594, 7.0], [-1.817, 4.545, 7.0], [-7.266, 3.496, 7.0], [-4.239, 2.447, 7.0], [-1.211, 1.398, 7.0], [-6.661, 0.35, 7.0], [-3.633, -0.699, 7.0], [-6.055, -2.797, 7.0]]}, "structure_after_dft": {"cell_A": [[-1.817, 9.439, 0.0], [-7.266, -6.293, 0.0], [0.0, 0.0, 35.01]], "symbols": ["Hf", "S", "S", "Hf", "S", "S", "Hf", "S", "S", "Hf", "S", "S", "Hf", "S", "S", "Hf", "S", "S", "Hf", "S", "S", "S", "S", "S", "S", "S", "S", "S", "S", "S", "Nb", "Nb", "Nb", "Nb", "Nb", "Nb", "Nb", "Nb", "Nb", "C", "C", "C", "C", "C", "C", "C", "C", "C", "Nb", "Nb", "Nb", "Nb", "Nb", "Nb", "Nb", "Nb", "Nb", "S", "S", "S", "S", "S", "S", "S", "S", "S", "S", "S", "S", "S", "S", "S", "S", "S", "S", "Nb", "Nb", "Nb", "Nb", "Nb", "Nb", "Nb", "Nb", "Nb", "C", "C", "C", "C", "C", "C", "C", "C", "C", "Nb", "Nb", "Nb", "Nb", "Nb", "Nb", "Nb", "Nb", "Nb", "S", "S", "S", "S", "S", "S", "S", "S", "S"], "positions_A": [[-9.094, 0.324, 26.376], [-9.088, 2.425, 27.81], [-7.279, 1.368, 24.932], [-10.909, 3.472, 26.381], [-10.91, 5.57, 27.814], [-9.098, 4.524, 24.933], [-7.277, 3.471, 26.36], [-7.277, 5.562, 27.81], [-5.455, 4.521, 24.932], [-9.094, 6.617, 26.376], [-9.096, 8.714, 27.814], [-7.275, 7.659, 24.947], [-3.644, 3.471, 26.375], [-3.643, 5.566, 27.814], [-1.827, 4.52, 24.935], [-5.461, 6.615, 26.38], [-5.461, 8.715, 27.815], [-3.64, 7.671, 24.948], [-7.279, 9.765, 26.38], [-7.283, 11.864, 27.809], [-5.467, 10.813, 24.948], [-1.213, 6.293, 21.661], [-3.633, 4.194, 21.661], [-0.605, 3.147, 21.661], [-6.05, 2.1, 21.66], [-3.021, 1.045, 21.646], [-0.001, -0.006, 21.659], [-5.449, -1.041, 21.647], [-2.429, -2.101, 21.646], [-4.849, -4.191, 21.66], [-2.423, 7.689, 19.999], [-4.846, 5.59, 19.999], [-1.817, 4.545, 20.001], [-7.266, 3.496, 20.003], [-4.237, 2.447, 19.999], [-1.207, 1.398, 19.999], [-6.663, 0.353, 19.999], [-3.633, -0.699, 19.993], [-6.056, -2.795, 19.999], [-3.029, 5.942, 18.794], [-5.451, 3.844, 18.794], [-2.421, 2.796, 18.794], [-7.873, 1.749, 18.794], [-4.845, 0.7, 18.792], [-1.815, -0.35, 18.792], [-7.267, -1.397, 18.795], [-4.24, -2.448, 18.792], [-6.659, -4.545, 18.794], [-1.212, 6.292, 17.588], [-3.633, 4.195, 17.588], [-0.606, 3.147, 17.588], [-6.056, 2.098, 17.588], [-3.026, 1.05, 17.586], [0.001, -0.0, 17.588], [-5.451, -1.048, 17.586], [-2.422, -2.099, 17.586], [-4.845, -4.196, 17.588], [-2.422, 7.691, 15.93], [-4.844, 5.594, 15.93], [-1.817, 4.545, 15.93], [-7.266, 3.496, 15.93], [-4.239, 2.447, 15.93], [-1.211, 1.398, 15.93], [-6.661, 0.35, 15.93], [-3.633, -0.699, 15.93], [-6.055, -2.797, 15.93], [-1.211, 6.293, 12.925], [-3.633, 4.195, 12.925], [-0.606, 3.146, 12.925], [-6.055, 2.098, 12.925], [-3.028, 1.049, 12.925], [0.0, 0.0, 12.925], [-5.45, -1.049, 12.925], [-2.422, -2.098, 12.925], [-4.844, -4.195, 12.925], [-2.422, 7.691, 11.267], [-4.844, 5.594, 11.267], [-1.817, 4.545, 11.267], [-7.266, 3.496, 11.267], [-4.239, 2.447, 11.267], [-1.211, 1.398, 11.267], [-6.661, 0.35, 11.267], [-3.633, -0.699, 11.267], [-6.055, -2.797, 11.267], [-3.028, 5.943, 10.06], [-5.45, 3.846, 10.06], [-2.422, 2.797, 10.06], [-7.872, 1.748, 10.06], [-4.844, 0.699, 10.06], [-1.817, -0.35, 10.06], [-7.266, -1.398, 10.06], [-4.239, -2.447, 10.06], [-6.661, -4.545, 10.06], [-1.211, 6.293, 8.856], [-3.633, 4.195, 8.856], [-0.606, 3.146, 8.856], [-6.055, 2.098, 8.856], [-3.028, 1.049, 8.856], [0.0, 0.0, 8.856], [-5.45, -1.049, 8.856], [-2.422, -2.098, 8.856], [-4.844, -4.195, 8.856], [-2.422, 7.691, 7.198], [-4.844, 5.594, 7.198], [-1.817, 4.545, 7.198], [-7.266, 3.496, 7.198], [-4.239, 2.447, 7.198], [-1.211, 1.398, 7.198], [-6.661, 0.35, 7.198], [-3.633, -0.699, 7.198], [-6.055, -2.797, 7.198]]}}], "run_times": ["starting structure from the learned potential PET-MAD (111 atoms): 67 s on 16 vCPUs (AMD EPYC).", "r²SCAN+rVV10 relaxation in our DFT code (111 atoms): 240 s on 60 vCPUs (AMD EPYC).", "r²SCAN+rVV10 single point in our DFT code (111 atoms): 147 s on 60 vCPUs (AMD EPYC).", "r²SCAN+rVV10 single points on the whole and its two parts in our DFT code (111 atoms): 80 s on 60 vCPUs (AMD EPYC)."]}